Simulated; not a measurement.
{"formula": "GaSiF5", "space_group": "Immm", "property": "electric field gradients and quadrupole couplings", "method": {"name": "r²SCAN", "program": "dft", "known_error": "In our tests on 74 crystals, 83 quadrupole couplings of various elements lay typically 10% from the measured ones, and within 25% four times in five, though small ones can be far off."}, "notes": ["The gradients are for atoms at rest. Vzz is the tensor's principal value of largest size. A coupling is the size of eQVzz/h, for the isotope's tabulated quadrupole moment Q (Stone, IAEA, INDC(NDS)-0833, 2021). A site's number counts its element's sites in the structure's order.", "The remaining notes are on the crystal's structure and ground state.", "The gap of a halide in r²SCAN is typically 25 to 35% too narrow, by our tests."], "structure": {"cell": {"a": 3.575, "b": 7.304, "c": 8.301}, "sites": [["Ga", "2a", 0, 0, 0], ["Si", "2c", 0.5, 0.5, 0], ["F", "2d", 0.5, 0, 0.5], ["F", "4h", 0, 0.2283, 0.5], ["F", "4i", 0, 0, 0.3013]], "relaxed_in": "r²SCAN", "starting_structure": "a calculated one from the Alexandria database"}, "values": {"sites": {"Ga": {"Vzz_1e21_V_per_m2": -0.77, "asymmetry": 0.66, "Vzz_axis": "along c (towards a neighbouring F)", "isotope": "69Ga", "quadrupole_coupling_size_MHz": 3.19, "highest_NQR_line_MHz": 1.71}, "Si": {"Vzz_1e21_V_per_m2": 6.4, "asymmetry": 0.19}, "F1": {"Vzz_1e21_V_per_m2": 19.2, "asymmetry": 0.05}, "F2": {"Vzz_1e21_V_per_m2": 13.0, "asymmetry": 0.32}, "F3": {"Vzz_1e21_V_per_m2": 13.8, "asymmetry": 0.16}}}, "ground_state": {"method": "r²SCAN", "program": "dft", "energy_above_hull_meV_per_atom": 131, "magnetic_order": "none"}, "notes_on_the_results": {"notes": ["By Löwdin's projections, Ga's p orbital along the axis of Vzz holds 0.16 electrons, and the two across it 0.17 each on average. These counts move charge from anions to cations, so they compare only between sites with like neighbours, and to about 0.03 electron. In our tests an imbalance of under 0.2 electron followed the gradient poorly."]}, "run_times": {"this_property": ["r²SCAN single point with electric field gradients (7 atoms, 375 k-points): 6 s on 4 vCPUs (AMD EPYC).", "r²SCAN single point (7 atoms, 375 k-points): 10 s on 4 vCPUs (AMD EPYC).", "Together these used 64 vCPU-seconds."]}}